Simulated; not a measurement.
{"formula": "C11H13ClN2O", "space_group": "P-1", "property": "spin–orbit splittings at the band edges", "method": {"name": "r²SCAN with spin–orbit coupling", "program": "dft", "known_error": "In our tests on 11 semiconductors with no atom heavier than tellurium, r²SCAN's split-off energies were typically 5% under the measured ones (in Carrier and Wei, arXiv:cond-mat/0403409), while its gaps are usually too narrow, and its spin splittings have had only one test against measurement (Sakano et al., arXiv:1205.3005)."}, "notes": ["The bands, and so the gap, were made self-consistent with spin–orbit coupling, with no atom moved.", "The crystal has an inversion, which with time reversal keeps every level twofold, so no band's spins are split.", "Coordinates of k are in the reciprocal axes of the conventional cell.", "The remaining notes are on the crystal's structure and ground state.", "In a crystal of molecules, the gap in r²SCAN+rVV10 was typically 35 to 45% narrower than by G₀W₀ in our tests."], "structure": {"cell": {"a": 7.035, "b": 8.569, "c": 9.625, "alpha": 104.89, "beta": 105.8, "gamma": 99.97}, "sites": [["C", "2i", 0.0116, 0.1385, 0.2117], ["C", "2i", 0.023, 0.4664, 0.2176], ["C", "2i", 0.0935, 0.6661, 0.9135], ["C", "2i", 0.1002, 0.8303, 0.9171], ["C", "2i", 0.1297, 0.27, 0.3425], ["C", "2i", 0.1372, 0.4364, 0.3476], ["C", "2i", 0.2377, 0.8519, 0.4226], ["C", "2i", 0.2562, 0.5739, 0.4874], ["C", "2i", 0.296, 0.7482, 0.5217], ["C", "2i", 0.4103, 0.8128, 0.6777], ["C", "2i", 0.4503, 0.3073, 0.1155], ["H", "2i", 0.0043, 0.0108, 0.2109], ["H", "2i", 0.0199, 0.5925, 0.2194], ["H", "2i", 0.0733, 0.8416, 0.3876], ["H", "2i", 0.1828, 0.6408, 1.0126], ["H", "2i", 0.1938, 0.9327, 1.0189], ["H", "2i", 0.2141, 0.2418, 0.4414], ["H", "2i", 0.2808, 0.8154, 0.3204], ["H", "2i", 0.3163, 0.9835, 0.4843], ["H", "2i", 0.292, 0.3078, 0.1043], ["H", "2i", 0.336, 0.4305, 0.6423], ["H", "2i", 0.4552, 0.1928, 0.0369], ["H", "2i", 0.4281, 0.0522, 0.7416], ["H", "2i", 0.5245, 0.4147, 0.0916], ["O", "2i", 0.5049, 0.0341, 0.2272], ["N", "2i", 0.3489, 0.5411, 0.6156], ["N", "2i", 0.4373, 0.6858, 0.7318], ["Cl", "2i", 0.3289, 0.2464, 0.7378]], "relaxed_in": "r²SCAN+rVV10", "starting_structure": "a measured one from the Crystallography Open Database"}, "values": {"r²SCAN_gap_without_the_coupling_eV": 3.27, "r²SCAN_gap_with_the_coupling_eV": 3.27, "valence_top_at": "zone-boundary point k = (0.5, −0.5, 0)", "conduction_bottom_at": "near k = (0.5, −0.25, 0.08)", "valence_spin_splitting_meV": 0, "valence_spin_splitting_coefficient_α_eV_Å": 0, "conduction_spin_splitting_meV": 0, "conduction_spin_splitting_coefficient_α_eV_Å": 0}, "ground_state": {"method": "r²SCAN+rVV10", "program": "dft", "energy_above_hull_meV_per_atom": 193, "magnetic_order": "none"}, "notes_on_the_results": {"notes": ["Without the coupling, neither edge is a threefold level that lies clear of the other bands, so no split-off energy is given.", "The remaining notes are on the crystal's structure and ground state.", "Its volume ends 6% smaller than in the measured structure from which it began. The calculation leaves out thermal and zero-point expansion."]}, "run_times": {"this_property": ["r²SCAN single point, 2 runs (56 atoms): 6 s (24 k-points) and 22 s (84 k-points) on 16 vCPUs.", "r²SCAN single point with band energies, 3 runs (56 atoms, 24 k-points): from 12 s (bands at 39 k-points) to 30 s (bands at 86 k-points) on 16 vCPUs, summing to 56 s.", "r²SCAN+SOC single point with band energies (56 atoms, 24 k-points, with a search for the band edges over many further k-points): 28 s on 16 vCPUs (Intel Xeon).", "Together these used 30 vCPU-minutes."]}}